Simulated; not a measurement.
{"formula": "BaCr6S8", "space_group": "R-3", "property": "band gap", "method": {"name": "HSE06, without phonons or spin–orbit coupling", "program": "dft", "known_error": "In our tests on 44 magnetic insulators of 3d metals, HSE06 missed the measured gap, mostly an edge of absorption, by 0.7 eV on average, and was usually too wide."}, "notes": ["Whether the gap is direct is judged in the zone of the magnetic cell, which is twice as large as the crystal's primitive cell and folds its bands.", "HSE06 can open a false gap in a magnetic chalcogenide, pnictide or intermetallic compound of V, Cr, Fe, Co or Ni that is really a metal, or make a real gap far too wide: in one of our tests three times the measured one.", "The remaining notes are on the crystal's structure and ground state.", "r²SCAN can choose the wrong magnetic order, or give one to a crystal that really has none.", "r²SCAN puts the magnetic metals Cr, Fe and Co too low in energy beside many of their compounds, so this crystal's energy above the hull may be too high."], "caution": "The crystal's structure or ground state is in some doubt; see the notes after the results.", "structure": {"cell": {"a": 9.369, "c": 11.581}, "sites": [["Ba", "3a", 0, 0, 0], ["Cr", "18f", 0.0158, 0.1919, 0.3963], ["S", "6c", 0, 0, 0.2623], ["S", "18f", 0.0278, 0.3073, 0.584]], "relaxed_in": "r²SCAN", "starting_structure": "a calculated one from the Alexandria database"}, "values": {"band_gap_eV": 0.71, "gap_type": "indirect, but nearly direct", "least_direct_gap_eV": 0.74}, "ground_state": {"method": "r²SCAN", "program": "dft", "energy_above_hull_meV_per_atom": 16, "band_gap_eV": 0.05, "magnetic_order": "antiferromagnetic"}, "notes_on_the_results": {"notes": ["The remaining notes are on the crystal's structure and ground state.", "In its magnetic order, a distortion strains the crystal by up to 0.8% and shifts atoms by up to 0.06 Å, which is averaged out in the structure that is given.", "Calculated moments can open a gap as narrow as this crystal's in one that is really a metal, as r²SCAN's do in TaSe₂, though a real gap may also be wider."]}, "run_times": {"this_property": ["HSE06 single point with band energies, 3 runs (30 atoms, 3×3×3 k-mesh, bands at 7 k-points, spin-polarised): 1.7 to 2.1 min each on 32 vCPUs (AMD EPYC), summing to 5.8 min.", "PBEsol+U single point, 2 runs (30 atoms, 8 k-points, spin-polarised): 17 to 25 s each on 4 vCPUs (AMD EPYC).", "PBEsol+U search for the lowest filling of the orbitals (30 atoms, 8 k-points, spin-polarised, light settings): 5.9 min on 4 vCPUs (AMD EPYC).", "Together these used 3.5 vCPU-hours."]}}